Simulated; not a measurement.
{"material": "monolayer GaTe on Sc(10-10)", "family": "contacts to monolayer semiconductors", "design": {"channel": "GaTe", "contact": "Sc", "face": "(10-10)"}, "system": "monolayer GaTe on Sc(10-10)", "channel": "GaTe", "contact": "Sc", "contact_structure": "hcp", "contact_face": "(10-10)", "method": "One unstrained sheet on a slab of the contact, relaxed in r²SCAN+rVV10 by our DFT code, with 0.1 eV of Gaussian smearing, from a structure that the learned potential PET-MAD had chosen and relaxed. The free sheet's HSE06 band edges, with spin–orbit shifts from r²SCAN in VASP, are placed by the electrostatic potential at the sheet's innermost atoms. The values are the cells' weighted mean.", "check_against_measurements": {"summary": "Against published spectra of 18 monolayers on clean conductors (such as those of Bruix et al.), hole barriers were 0.20 eV off (root mean square, and 0.64 at worst), and the change from one channel to another 0.13 eV off, while three monolayer transistors' electron barriers (Xing et al. and Liu et al.) were 0.16 to 0.63 eV under the calculated ones. The change from one contact to another is much less sure: in those spectra it was 0.23 eV off, no better than predicting no change (0.20), and in devices, mostly of thicker flakes that were calculated as one sheet, it was 0.34 eV off against 0.42, a gain that rests on one laboratory's series, with only 5 of 14 large calculated changes measured at half their size or more. One more measured contact gave no result, as its relaxation didn't settle. A later comparison, with one spectrum each of MoSSe, WSSe, PtTe₂, phosphorene, arsenene and PbI₂ (such as that of Sakano et al.), was worse: their hole barriers were 0.38 eV off (0.73 for phosphorene), and a change of channel 0.41 eV, against 0.73 for predicting none. Beyond those, only the dichalcogenides of Mo and W, PtSe₂, InSe and GaSe were compared. The other properties, the metallic compounds and most of the other contacts weren't.", "properties": {"electron barrier": {"bar": "missed, with an error of 0.23 eV in a change of contact in spectra, against 0.20 for predicting no change, though it met the bar in devices and, over all the spectra, for a change of channel", "least_change_taken_as_resolved": "0.45 eV"}, "hole barrier": {"bar": "missed, with an error of 0.23 eV in a change of contact in spectra, against 0.20 for predicting no change, though it met the bar in devices and, over all the spectra, for a change of channel", "least_change_taken_as_resolved": "0.45 eV"}}, "failed": {"a barrier's change between two contacts, against spectra": "an error in a change of 0.23 eV, against a bar of 0.40 and 0.20 for predicting no change, though it beat that against devices"}}, "limits": "This is an ideal, clean and static contact to an undoped sheet, unlike a metal that is evaporated straight onto one. The free sheet's edges are moved rigidly, which leaves out the contact's screening of the gap and the mixing of their states. Barriers read from transistors can be far lower. Only pure Fe, Co and Ni have spin, and no charge density wave is looked for, though a contact's free top layer can relax into one. The sheet can shift one thin slab's work function by up to about 0.3 eV.", "caution": "Some of these results are doubtful; see the notes after them.", "definitions": "The electron barrier is the sheet's conduction edge less the Fermi level, and the hole barrier the Fermi level less its valence edge. The spacing is between the two facing planes of atoms. The work of separation parts the two without letting either relax.", "free_sheet": {"structure": "GaSe type", "lattice_A": [4.064, 4.064], "ionisation_energy_eV": 5.626, "electron_affinity_eV": 3.504}, "values": {"electron_barrier_eV": 1.162, "hole_barrier_eV": 0.96, "work_function_of_slab_underside_eV": 3.659, "vacuum_level_change_on_adding_sheet_eV": 1.037, "rigid_work_of_separation_J_per_m2": 4.563, "spacing_between_outer_planes_A": 1.108}, "cells": [{"contact_thickness": "6 planes", "contact_strains": [0.0291, -0.0282], "area_A2": 171.63, "weight": 0.5, "values": {"electron_barrier_eV": 1.163, "hole_barrier_eV": 0.959, "work_function_of_slab_underside_eV": 3.643, "vacuum_level_change_on_adding_sheet_eV": 1.054, "rigid_work_of_separation_J_per_m2": 4.579, "spacing_between_outer_planes_A": 1.095}, "largest_force_eV_per_A": 0.038, "structure_from_learned_potential": {"cell_A": [[-12.192, 0.0, 0.0], [4.064, -14.078, 0.0], [0.0, 0.0, 28.591]], "symbols": ["Ga", "Ga", "Te", "Te", "Ga", "Ga", "Te", "Te", "Ga", "Ga", "Te", "Te", "Ga", "Ga", "Te", "Te", "Ga", "Ga", "Te", "Te", "Ga", "Ga", "Te", "Te", "Ga", "Ga", "Te", "Te", "Ga", "Ga", "Te", "Te", "Ga", "Ga", "Te", "Te", "Ga", "Ga", "Te", "Te", "Ga", "Ga", "Te", "Te", "Ga", "Ga", "Te", "Te", "Sc", "Sc", "Sc", "Sc", "Sc", "Sc", "Sc", "Sc", "Sc", "Sc", "Sc", "Sc", "Sc", "Sc", "Sc", "Sc", "Sc", "Sc", "Sc", "Sc", "Sc", "Sc", "Sc", "Sc", "Sc", "Sc", "Sc", "Sc", "Sc", "Sc", "Sc", "Sc", "Sc", "Sc", "Sc", "Sc", "Sc", "Sc", "Sc", "Sc", "Sc", "Sc", "Sc", "Sc", "Sc", "Sc", "Sc", "Sc", "Sc", "Sc", "Sc", "Sc", "Sc", "Sc", "Sc", "Sc", "Sc", "Sc", "Sc", "Sc"], "positions_A": [[-13.932, -24.308, 19.79], [-13.753, -24.191, 17.188], [-14.226, -22.007, 21.18], [-13.085, -22.494, 13.494], [-15.958, -20.965, 19.43], [-14.87, -21.467, 17.292], [-16.206, -18.532, 20.49], [-16.04, -18.802, 16.122], [-18.202, -17.143, 19.233], [-19.67, -16.246, 17.358], [-18.189, -14.956, 20.855], [-18.191, -15.474, 15.091], [-10.234, -24.34, 20.252], [-11.282, -24.32, 18.128], [-9.977, -21.935, 21.264], [-9.077, -21.991, 15.084], [-12.095, -21.151, 19.777], [-12.164, -21.717, 17.329], [-11.941, -18.62, 20.804], [-12.677, -17.978, 14.96], [-13.962, -17.468, 19.648], [-14.074, -17.42, 17.23], [-14.0, -15.102, 20.939], [-14.807, -15.008, 16.504], [-16.08, -13.606, 20.009], [-16.734, -12.646, 17.827], [-16.267, -11.458, 21.591], [-16.052, -12.352, 14.869], [-5.993, -24.376, 19.537], [-6.439, -24.024, 17.188], [-6.058, -21.905, 20.446], [-5.604, -21.684, 16.254], [-8.347, -20.831, 19.395], [-9.798, -20.244, 17.406], [-7.936, -18.486, 20.657], [-7.819, -18.579, 15.062], [-9.994, -17.466, 19.336], [-9.889, -17.296, 16.817], [-9.834, -14.993, 20.413], [-10.921, -14.329, 15.269], [-12.066, -13.85, 19.664], [-12.619, -13.702, 17.308], [-12.032, -11.492, 20.9], [-12.915, -11.086, 16.625], [-7.677, -13.86, 19.071], [-6.806, -13.094, 16.688], [-8.009, -11.584, 20.552], [-9.075, -10.915, 15.036], [-0.095, 0.291, 14.059], [-1.83, -14.153, 13.707], [-1.876, -2.855, 13.988], [-7.718, -2.733, 13.9], [-3.165, -6.284, 14.816], [1.379, -8.574, 13.677], [-9.456, -5.644, 13.845], [-3.224, -9.649, 15.496], [-0.449, -11.213, 13.691], [-6.347, -11.088, 14.334], [-5.099, -13.992, 12.718], [1.075, -14.075, 12.484], [-10.893, -2.84, 12.745], [-4.752, -2.794, 12.406], [-0.363, -5.837, 12.672], [-7.895, -8.433, 12.741], [-6.23, -5.549, 12.905], [-1.966, -8.575, 12.55], [2.672, -11.221, 12.362], [-3.378, -11.193, 12.45], [-7.315, -12.67, 10.913], [-1.219, -12.67, 10.913], [-0.813, -1.408, 10.913], [-6.908, -1.408, 10.913], [-2.438, -4.223, 10.913], [-10.16, -7.039, 10.913], [-8.534, -4.223, 10.913], [-4.064, -7.039, 10.913], [0.406, -9.854, 10.913], [-5.689, -9.854, 10.913], [-4.267, -12.67, 9.776], [1.829, -12.67, 9.776], [-9.956, -1.408, 9.776], [-3.861, -1.408, 9.776], [0.61, -4.223, 9.776], [-7.112, -7.039, 9.776], [-5.486, -4.223, 9.776], [-1.016, -7.039, 9.776], [-8.737, -9.854, 9.776], [-2.642, -9.854, 9.776], [-6.502, -11.262, 8.105], [-0.406, -11.262, 8.105], [-8.128, -14.078, 8.105], [-2.032, -14.078, 8.105], [-1.626, -2.816, 8.105], [-9.347, -5.631, 8.105], [-7.721, -2.816, 8.105], [-3.251, -5.631, 8.105], [1.219, -8.446, 8.105], [-4.877, -8.446, 8.105], [-3.454, -11.262, 7.0], [2.642, -11.262, 7.0], [-5.08, -14.078, 7.0], [1.016, -14.078, 7.0], [-10.769, -2.816, 7.0], [-6.299, -5.631, 7.0], [-4.673, -2.816, 7.0], [-0.203, -5.631, 7.0], [-7.924, -8.446, 7.0], [-1.829, -8.446, 7.0]]}, "structure_after_dft": {"cell_A": [[-12.192, 0.0, 0.0], [4.064, -14.078, 0.0], [0.0, 0.0, 28.591]], "symbols": ["Ga", "Ga", "Te", "Te", "Ga", "Ga", "Te", "Te", "Ga", "Ga", "Te", "Te", "Ga", "Ga", "Te", "Te", "Ga", "Ga", "Te", "Te", "Ga", "Ga", "Te", "Te", "Ga", "Ga", "Te", "Te", "Ga", "Ga", "Te", "Te", "Ga", "Ga", "Te", "Te", "Ga", "Ga", "Te", "Te", "Ga", "Ga", "Te", "Te", "Ga", "Ga", "Te", "Te", "Sc", "Sc", "Sc", "Sc", "Sc", "Sc", "Sc", "Sc", "Sc", "Sc", "Sc", "Sc", "Sc", "Sc", "Sc", "Sc", "Sc", "Sc", "Sc", "Sc", "Sc", "Sc", "Sc", "Sc", "Sc", "Sc", "Sc", "Sc", "Sc", "Sc", "Sc", "Sc", "Sc", "Sc", "Sc", "Sc", "Sc", "Sc", "Sc", "Sc", "Sc", "Sc", "Sc", "Sc", "Sc", "Sc", "Sc", "Sc", "Sc", "Sc", "Sc", "Sc", "Sc", "Sc", "Sc", "Sc", "Sc", "Sc", "Sc", "Sc"], "positions_A": [[-14.384, -24.38, 19.93], [-14.356, -24.171, 17.204], [-14.563, -22.111, 21.343], [-13.079, -22.575, 13.633], [-16.302, -21.117, 19.519], [-15.129, -21.697, 17.436], [-16.836, -18.546, 19.901], [-15.688, -19.333, 15.785], [-19.127, -17.176, 18.628], [-20.483, -16.303, 16.486], [-18.617, -15.252, 20.491], [-18.034, -15.647, 14.976], [-10.688, -24.527, 20.319], [-12.04, -24.294, 18.323], [-10.382, -22.131, 21.419], [-9.016, -22.252, 15.126], [-12.458, -21.245, 19.893], [-12.513, -21.868, 17.42], [-12.472, -18.721, 20.916], [-12.654, -18.171, 14.844], [-14.412, -17.63, 19.535], [-13.997, -17.618, 17.128], [-14.554, -15.202, 20.67], [-14.975, -15.235, 16.479], [-16.591, -13.735, 19.644], [-17.414, -12.488, 17.607], [-16.73, -11.784, 21.546], [-16.46, -12.479, 14.976], [-6.36, -24.581, 19.635], [-6.581, -24.325, 17.215], [-6.401, -22.124, 20.564], [-5.572, -21.994, 16.314], [-8.689, -21.174, 19.52], [-10.089, -20.897, 17.499], [-8.383, -18.666, 20.431], [-7.642, -18.868, 15.094], [-10.602, -17.719, 19.272], [-10.313, -18.304, 16.852], [-10.273, -15.266, 20.404], [-11.335, -14.839, 15.099], [-12.424, -14.054, 19.62], [-12.773, -13.979, 17.229], [-12.462, -11.709, 20.873], [-13.159, -11.362, 16.694], [-8.278, -13.832, 19.162], [-7.502, -13.477, 16.789], [-8.401, -11.672, 20.8], [-9.535, -11.613, 15.164], [-0.188, -0.156, 14.205], [-1.973, -14.028, 13.852], [-1.751, -3.14, 14.235], [-7.58, -2.831, 13.91], [-3.13, -6.459, 15.013], [1.574, -8.66, 13.721], [-9.395, -5.734, 13.746], [-3.245, -9.872, 15.615], [-0.423, -11.108, 13.8], [-6.744, -11.112, 14.438], [-5.187, -14.098, 12.668], [1.035, -13.85, 12.512], [-10.941, -3.013, 12.723], [-4.636, -2.564, 12.537], [-0.386, -5.991, 12.687], [-7.773, -8.334, 12.539], [-6.223, -5.559, 12.908], [-2.047, -8.68, 12.625], [2.825, -11.198, 12.446], [-3.424, -11.298, 12.556], [-7.315, -12.67, 10.94], [-1.219, -12.67, 10.94], [-0.813, -1.408, 10.94], [-6.908, -1.408, 10.94], [-2.438, -4.223, 10.94], [-10.16, -7.039, 10.94], [-8.534, -4.223, 10.94], [-4.064, -7.039, 10.94], [0.406, -9.854, 10.94], [-5.689, -9.854, 10.94], [-4.267, -12.67, 9.769], [1.829, -12.67, 9.769], [-9.956, -1.408, 9.769], [-3.861, -1.408, 9.769], [0.61, -4.223, 9.769], [-7.112, -7.039, 9.769], [-5.486, -4.223, 9.769], [-1.016, -7.039, 9.769], [-8.737, -9.854, 9.769], [-2.642, -9.854, 9.769], [-6.502, -11.262, 8.113], [-0.406, -11.262, 8.113], [-8.128, -14.078, 8.113], [-2.032, -14.078, 8.113], [-1.626, -2.816, 8.113], [-9.347, -5.631, 8.113], [-7.721, -2.816, 8.113], [-3.251, -5.631, 8.113], [1.219, -8.446, 8.113], [-4.877, -8.446, 8.113], [-3.454, -11.262, 7.043], [2.642, -11.262, 7.043], [-5.08, -14.078, 7.043], [1.016, -14.078, 7.043], [-10.769, -2.816, 7.043], [-6.299, -5.631, 7.043], [-4.673, -2.816, 7.043], [-0.203, -5.631, 7.043], [-7.924, -8.446, 7.043], [-1.829, -8.446, 7.043]]}}, {"contact_thickness": "8 planes", "contact_strains": [0.0291, -0.0282], "area_A2": 171.63, "weight": 0.5, "values": {"electron_barrier_eV": 1.162, "hole_barrier_eV": 0.961, "work_function_of_slab_underside_eV": 3.675, "vacuum_level_change_on_adding_sheet_eV": 1.02, "rigid_work_of_separation_J_per_m2": 4.547, "spacing_between_outer_planes_A": 1.12}, "largest_force_eV_per_A": 0.039, "structure_from_learned_potential": {"cell_A": [[-12.192, 0.0, 0.0], [4.064, -14.078, 0.0], [0.0, 0.0, 31.472]], "symbols": ["Ga", "Ga", "Te", "Te", "Ga", "Ga", "Te", "Te", "Ga", "Ga", "Te", "Te", "Ga", "Ga", "Te", "Te", "Ga", "Ga", "Te", "Te", "Ga", "Ga", "Te", "Te", "Ga", "Ga", "Te", "Te", "Ga", "Ga", "Te", "Te", "Ga", "Ga", "Te", "Te", "Ga", "Ga", "Te", "Te", "Ga", "Ga", "Te", "Te", "Ga", "Ga", "Te", "Te", "Sc", "Sc", "Sc", "Sc", "Sc", "Sc", "Sc", "Sc", "Sc", "Sc", "Sc", "Sc", "Sc", "Sc", "Sc", "Sc", "Sc", "Sc", "Sc", "Sc", "Sc", "Sc", "Sc", "Sc", "Sc", "Sc", "Sc", "Sc", "Sc", "Sc", "Sc", "Sc", "Sc", "Sc", "Sc", "Sc", "Sc", "Sc", "Sc", "Sc", "Sc", "Sc", "Sc", "Sc", "Sc", "Sc", "Sc", "Sc", "Sc", "Sc", "Sc", "Sc", "Sc", "Sc", "Sc", "Sc", "Sc", "Sc", "Sc", "Sc", "Sc", "Sc", "Sc", "Sc", "Sc", "Sc", "Sc", "Sc", "Sc", "Sc", "Sc", "Sc", "Sc", "Sc", "Sc", "Sc", "Sc", "Sc", "Sc", "Sc"], "positions_A": [[-12.474, -14.645, 22.47], [-12.472, -14.628, 20.05], [-12.556, -12.216, 23.61], [-13.217, -12.248, 19.306], [-14.615, -10.714, 22.651], [-15.324, -9.537, 20.519], [-14.795, -8.732, 24.472], [-14.48, -9.563, 17.794], [-16.433, -7.348, 22.689], [-16.478, -7.118, 19.905], [-16.774, -5.123, 24.149], [-15.461, -5.612, 16.397], [-8.555, -14.686, 22.077], [-8.463, -14.948, 19.568], [-8.342, -12.193, 23.111], [-9.297, -11.655, 18.107], [-10.552, -11.016, 22.391], [-11.051, -10.883, 20.035], [-10.536, -8.694, 23.68], [-11.338, -8.288, 19.464], [-12.878, -7.424, 23.165], [-14.186, -7.158, 21.142], [-12.626, -5.021, 24.228], [-11.461, -5.082, 17.989], [-14.702, -4.212, 22.661], [-14.791, -4.723, 20.166], [-14.527, -1.668, 23.687], [-15.171, -1.112, 17.772], [-4.567, -14.42, 21.93], [-6.054, -13.625, 20.001], [-4.492, -12.175, 23.474], [-4.35, -12.633, 17.961], [-6.221, -11.02, 21.76], [-5.364, -10.311, 19.386], [-6.462, -8.752, 23.32], [-7.451, -8.204, 17.913], [-8.549, -7.495, 22.341], [-8.908, -7.169, 19.962], [-8.687, -5.067, 23.357], [-7.911, -4.867, 19.007], [-11.002, -3.977, 22.344], [-12.396, -3.504, 20.285], [-10.552, -1.583, 23.456], [-10.112, -1.678, 17.914], [-6.367, -4.079, 22.432], [-5.206, -4.748, 20.385], [-6.609, -1.587, 23.32], [-6.129, -2.093, 18.804], [-0.223, -0.115, 16.863], [-1.972, -14.004, 16.766], [-1.485, -3.418, 17.734], [-7.805, -2.875, 16.638], [-1.56, -6.858, 18.465], [1.168, -8.38, 16.54], [-9.166, -5.785, 16.505], [-4.754, -8.311, 17.013], [-0.264, -11.289, 16.575], [-6.604, -11.033, 16.822], [-5.198, -14.097, 15.586], [0.953, -14.021, 15.282], [-10.907, -3.005, 15.564], [-4.637, -2.784, 15.773], [-0.285, -5.742, 15.429], [-7.894, -8.424, 15.254], [-6.248, -5.617, 15.579], [-1.758, -8.349, 15.345], [2.671, -11.246, 15.353], [-3.469, -11.175, 15.575], [-7.315, -12.67, 13.776], [-1.219, -12.67, 13.776], [-0.813, -1.408, 13.776], [-6.908, -1.408, 13.776], [-2.438, -4.223, 13.776], [-10.16, -7.039, 13.776], [-8.534, -4.223, 13.776], [-4.064, -7.039, 13.776], [0.406, -9.854, 13.776], [-5.689, -9.854, 13.776], [-4.267, -12.67, 12.689], [1.829, -12.67, 12.689], [-9.956, -1.408, 12.689], [-3.861, -1.408, 12.689], [0.61, -4.223, 12.689], [-7.112, -7.039, 12.689], [-5.486, -4.223, 12.689], [-1.016, -7.039, 12.689], [-8.737, -9.854, 12.689], [-2.642, -9.854, 12.689], [-6.502, -11.262, 10.832], [-0.406, -11.262, 10.832], [-8.128, -14.078, 10.832], [-2.032, -14.078, 10.832], [-1.626, -2.816, 10.832], [-9.347, -5.631, 10.832], [-7.721, -2.816, 10.832], [-3.251, -5.631, 10.832], [1.219, -8.446, 10.832], [-4.877, -8.446, 10.832], [-3.454, -11.262, 9.776], [2.642, -11.262, 9.776], [-5.08, -14.078, 9.776], [1.016, -14.078, 9.776], [-10.769, -2.816, 9.776], [-6.299, -5.631, 9.776], [-4.673, -2.816, 9.776], [-0.203, -5.631, 9.776], [-7.924, -8.446, 9.776], [-1.829, -8.446, 9.776], [-5.689, -9.854, 8.081], [0.406, -9.854, 8.081], [-7.315, -12.67, 8.081], [-1.219, -12.67, 8.081], [-0.813, -1.408, 8.081], [-8.534, -4.223, 8.081], [-6.908, -1.408, 8.081], [-2.438, -4.223, 8.081], [-10.16, -7.039, 8.081], [-4.064, -7.039, 8.081], [-2.642, -9.854, 7.0], [-8.737, -9.854, 7.0], [-4.267, -12.67, 7.0], [1.829, -12.67, 7.0], [-9.956, -1.408, 7.0], [-5.486, -4.223, 7.0], [-3.861, -1.408, 7.0], [0.61, -4.223, 7.0], [-7.112, -7.039, 7.0], [-1.016, -7.039, 7.0]]}, "structure_after_dft": {"cell_A": [[-12.192, 0.0, 0.0], [4.064, -14.078, 0.0], [0.0, 0.0, 31.472]], "symbols": ["Ga", "Ga", "Te", "Te", "Ga", "Ga", "Te", "Te", "Ga", "Ga", "Te", "Te", "Ga", "Ga", "Te", "Te", "Ga", "Ga", "Te", "Te", "Ga", "Ga", "Te", "Te", "Ga", "Ga", "Te", "Te", "Ga", "Ga", "Te", "Te", "Ga", "Ga", "Te", "Te", "Ga", "Ga", "Te", "Te", "Ga", "Ga", "Te", "Te", "Ga", "Ga", "Te", "Te", "Sc", "Sc", "Sc", "Sc", "Sc", "Sc", "Sc", "Sc", "Sc", "Sc", "Sc", "Sc", "Sc", "Sc", "Sc", "Sc", "Sc", "Sc", "Sc", "Sc", "Sc", "Sc", "Sc", "Sc", "Sc", "Sc", "Sc", "Sc", "Sc", "Sc", "Sc", "Sc", "Sc", "Sc", "Sc", "Sc", "Sc", "Sc", "Sc", "Sc", "Sc", "Sc", "Sc", "Sc", "Sc", "Sc", "Sc", "Sc", "Sc", "Sc", "Sc", "Sc", "Sc", "Sc", "Sc", "Sc", "Sc", "Sc", "Sc", "Sc", "Sc", "Sc", "Sc", "Sc", "Sc", "Sc", "Sc", "Sc", "Sc", "Sc", "Sc", "Sc", "Sc", "Sc", "Sc", "Sc", "Sc", "Sc", "Sc", "Sc"], "positions_A": [[-12.818, -14.778, 22.379], [-12.364, -14.813, 19.977], [-12.96, -12.346, 23.508], [-13.317, -12.419, 19.327], [-14.988, -10.875, 22.465], [-15.793, -9.62, 20.426], [-15.125, -8.922, 24.367], [-14.756, -9.664, 17.841], [-16.847, -7.442, 22.746], [-16.801, -7.241, 19.976], [-17.034, -5.177, 24.173], [-15.511, -5.7, 16.462], [-9.012, -14.836, 22.11], [-8.701, -15.409, 19.684], [-8.67, -12.393, 23.261], [-9.662, -11.944, 17.979], [-10.824, -11.189, 22.482], [-11.14, -11.124, 20.088], [-10.863, -8.838, 23.721], [-11.489, -8.504, 19.539], [-13.146, -7.577, 23.154], [-14.52, -7.346, 21.172], [-12.853, -5.183, 24.256], [-11.492, -5.289, 18.005], [-14.933, -4.304, 22.728], [-14.985, -4.937, 20.258], [-14.936, -1.782, 23.757], [-15.064, -1.24, 17.686], [-5.344, -14.3, 21.478], [-6.653, -13.439, 19.312], [-4.828, -12.374, 23.328], [-4.19, -12.798, 17.83], [-6.687, -10.946, 22.007], [-5.884, -10.617, 19.636], [-6.792, -8.801, 23.658], [-7.779, -8.679, 18.029], [-8.815, -7.631, 22.5], [-8.998, -7.396, 20.078], [-8.88, -5.168, 23.409], [-8.067, -5.054, 19.154], [-11.167, -4.211, 22.357], [-12.579, -3.923, 20.344], [-10.857, -1.707, 23.276], [-10.083, -1.92, 17.937], [-6.586, -4.182, 22.35], [-5.424, -4.792, 20.269], [-7.118, -1.608, 22.728], [-5.911, -2.454, 18.596], [-0.112, -0.245, 17.059], [-1.893, -14.093, 16.758], [-1.594, -3.662, 17.868], [-7.785, -2.9, 16.576], [-1.606, -7.039, 18.48], [1.189, -8.311, 16.64], [-9.068, -5.807, 16.56], [-5.01, -8.344, 17.141], [-0.334, -11.235, 16.691], [-6.652, -11.373, 17.015], [-5.228, -14.229, 15.564], [1.027, -13.852, 15.355], [-10.925, -3.124, 15.532], [-4.593, -2.742, 15.73], [-0.384, -5.835, 15.476], [-7.816, -8.42, 15.297], [-6.186, -5.528, 15.416], [-1.784, -8.46, 15.406], [2.643, -11.099, 15.341], [-3.55, -11.242, 15.521], [-7.315, -12.67, 13.793], [-1.219, -12.67, 13.793], [-0.813, -1.408, 13.793], [-6.908, -1.408, 13.793], [-2.438, -4.223, 13.793], [-10.16, -7.039, 13.793], [-8.534, -4.223, 13.793], [-4.064, -7.039, 13.793], [0.406, -9.854, 13.793], [-5.689, -9.854, 13.793], [-4.267, -12.67, 12.665], [1.829, -12.67, 12.665], [-9.956, -1.408, 12.665], [-3.861, -1.408, 12.665], [0.61, -4.223, 12.665], [-7.112, -7.039, 12.665], [-5.486, -4.223, 12.665], [-1.016, -7.039, 12.665], [-8.737, -9.854, 12.665], [-2.642, -9.854, 12.665], [-6.502, -11.262, 10.845], [-0.406, -11.262, 10.845], [-8.128, -14.078, 10.845], [-2.032, -14.078, 10.845], [-1.626, -2.816, 10.845], [-9.347, -5.631, 10.845], [-7.721, -2.816, 10.845], [-3.251, -5.631, 10.845], [1.219, -8.446, 10.845], [-4.877, -8.446, 10.845], [-3.454, -11.262, 9.748], [2.642, -11.262, 9.748], [-5.08, -14.078, 9.748], [1.016, -14.078, 9.748], [-10.769, -2.816, 9.748], [-6.299, -5.631, 9.748], [-4.673, -2.816, 9.748], [-0.203, -5.631, 9.748], [-7.924, -8.446, 9.748], [-1.829, -8.446, 9.748], [-5.689, -9.854, 8.055], [0.406, -9.854, 8.055], [-7.315, -12.67, 8.055], [-1.219, -12.67, 8.055], [-0.813, -1.408, 8.055], [-8.534, -4.223, 8.055], [-6.908, -1.408, 8.055], [-2.438, -4.223, 8.055], [-10.16, -7.039, 8.055], [-4.064, -7.039, 8.055], [-2.642, -9.854, 7.015], [-8.737, -9.854, 7.015], [-4.267, -12.67, 7.015], [1.829, -12.67, 7.015], [-9.956, -1.408, 7.015], [-5.486, -4.223, 7.015], [-3.861, -1.408, 7.015], [0.61, -4.223, 7.015], [-7.112, -7.039, 7.015], [-1.016, -7.039, 7.015]]}}], "notes_on_the_results": {"notes": ["in the first cell, the contact's top atoms have rearranged, by up to 2.31 Å over the learned potential's relaxation and DFT's, while the slab's underside was held flat, so the barriers and the step in the vacuum level include any change that this makes in the contact", "in the first cell, the atoms of the sheet's lowest plane lie from −0.62 to 2.44 Å over the contact's top plane, and the barriers are means over places that differ by up to 0.59 eV", "in the second cell, the contact's top atoms have rearranged, by up to 2.34 Å over the learned potential's relaxation and DFT's, while the slab's underside was held flat, so the barriers and the step in the vacuum level include any change that this makes in the contact", "in the second cell, the atoms of the sheet's lowest plane lie from −0.62 to 2.46 Å over the contact's top plane, and the barriers are means over places that differ by up to 0.60 eV", "a bond in the sheet has changed by over 10%, so the barriers only say where the free sheet's edges would lie"]}, "run_times": ["starting structure from the learned potential PET-MAD, 2 runs (108 to 128 atoms): 127 to 150 s each on 16 vCPUs (AMD EPYC).", "r²SCAN+rVV10 relaxation in our DFT code, 3 runs (108 to 128 atoms): 794 to 4,186 s each on 60 vCPUs (AMD EPYC, Intel Xeon).", "r²SCAN+rVV10 single point in our DFT code, 2 runs (108 to 128 atoms): 220 to 241 s each on 60 vCPUs (AMD EPYC, Intel Xeon).", "r²SCAN+rVV10 single points on the whole and its two parts in our DFT code, 2 runs (108 to 128 atoms): 347 to 572 s each on 60 vCPUs (AMD EPYC, Intel Xeon)."]}